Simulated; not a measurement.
{"formula": "C12H12N2O4", "space_group": "Cc", "property": "spin–orbit splittings at the band edges", "method": {"name": "r²SCAN with spin–orbit coupling", "program": "dft", "known_error": "In our tests on 11 semiconductors with no atom heavier than tellurium, r²SCAN's split-off energies were typically 5% under the measured ones (in Carrier and Wei, arXiv:cond-mat/0403409), while its gaps are usually too narrow, and its spin splittings have had only one test against measurement (Sakano et al., arXiv:1205.3005)."}, "notes": ["The bands, and so the gap, were made self-consistent with spin–orbit coupling, with no atom moved.", "Coordinates of k are in the reciprocal axes of the conventional cell.", "The remaining notes are on the crystal's structure and ground state.", "In a crystal of molecules, the gap in r²SCAN+rVV10 was typically 35 to 45% narrower than by G₀W₀ in our tests."], "values": {"r²SCAN_gap_without_the_coupling_eV": 3.65, "r²SCAN_gap_with_the_coupling_eV": 3.65, "valence_top_at": "zone-boundary point k = (0, 1, 0)", "conduction_bottom_at": "zone-boundary point k = (0.5, 0.5, −0.5)", "valence_spin_splitting_meV": 0, "valence_spin_splitting_coefficient_α_eV_Å": "under 0.05", "conduction_spin_splitting_meV": 0, "conduction_spin_splitting_coefficient_α_eV_Å": "under 0.05"}, "structure": {"cell": {"a": 4.12, "b": 22.68, "c": 11.721, "beta": 97.48}, "sites": [["C", "4a", 0, 0.0608, 0], ["C", "4a", 0.0025, 0.2675, 0.3161], ["C", "4a", 0.0706, 0.157, 0.1079], ["C", "4a", 0.1458, 0.2899, 0.1284], ["C", "4a", 0.1517, 0.0979, 0.0995], ["C", "4a", 0.2179, 0.4243, 0.8799], ["C", "4a", 0.2019, 0.1891, 0.2042], ["C", "4a", 0.3645, 0.0716, 0.1876], ["C", "4a", 0.4106, 0.1631, 0.2919], ["C", "4a", 0.4088, 0.1765, 0.8339], ["C", "4a", 0.4226, 0.1334, 0.7451], ["C", "4a", 0.4941, 0.1037, 0.2835], ["H", "4a", 0.06, 0.3767, 0.0827], ["H", "4a", 0.2986, 0.4675, 0.8535], ["H", "4a", 0.2737, 0.0512, 0.8734], ["H", "4a", 0.3228, 0.1644, 0.9139], ["H", "4a", 0.3413, 0.4722, 0.5318], ["H", "4a", 0.3464, 0.4119, 0.4376], ["H", "4a", 0.4358, 0.3971, 0.9023], ["H", "4a", 0.4248, 0.0251, 0.1817], ["H", "4a", 0.4003, 0.3221, 0.5417], ["H", "4a", 0.4196, 0.0362, 0.4741], ["H", "4a", 0.4939, 0.2663, 0.8806], ["H", "4a", 0.5079, 0.1882, 0.3675], ["O", "4a", 0.0673, 0.4295, 0.9826], ["O", "4a", 0.238, 0.0303, 0.9448], ["O", "4a", 0.2634, 0.2761, 0.0416], ["O", "4a", 0.3392, 0.0811, 0.7494], ["N", "4a", 0.0427, 0.346, 0.1478], ["N", "4a", 0.1102, 0.2496, 0.2162]], "relaxed_in": "r²SCAN+rVV10", "starting_structure": "a measured one from the Crystallography Open Database"}, "ground_state": {"method": "r²SCAN+rVV10", "program": "dft", "energy_above_hull_meV_per_atom": 196, "magnetic_order": "none"}, "notes_on_the_results": {"notes": ["Without the coupling, neither edge is a threefold level that lies clear of the other bands, so no split-off energy is given.", "Spins at the valence edge: the band's two branches lie within 1 meV of each other. Near the zone-boundary point k = (0, 1, 0) they have no splitting that is linear in k, or one with a coefficient under 0.05 eV Å.", "Spins at the conduction edge: the band's two branches lie within 1 meV of each other. Near the zone-boundary point k = (0.5, 0.5, −0.5) they have no splitting that is linear in k, or one with a coefficient under 0.05 eV Å.", "The remaining notes are on the crystal's structure and ground state.", "Its volume ends 6% smaller than in the measured structure from which it began. The calculation leaves out thermal and zero-point expansion."]}, "run_times": {"this_property": ["r²SCAN single point, 2 runs (60 atoms): 13 s (20 k-points) and 27 s (81 k-points) on 16 vCPUs (Intel Xeon).", "r²SCAN single point with band energies, 2 runs (60 atoms, 20 k-points): 46 s (bands at 68 k-points) and 57 s (bands at 39 k-points) on 16 vCPUs (Intel Xeon).", "r²SCAN+SOC single point with band energies (60 atoms, 20 k-points, with a search for the band edges over many further k-points): 2.8 min on 16 vCPUs (Intel Xeon).", "Together these used 83 vCPU-minutes."]}}